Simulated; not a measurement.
{"formula": "SrBi2O6", "space_group": "P6_3/mcm", "property": "elastic stiffness", "method": {"name": "r²SCAN, from the stresses under strains of about 1% with the atoms relaxed, at 0 K", "program": "dft", "known_error": "In our tests of r²SCAN on semiconductors and insulators without moments, the bulk modulus was typically 6% from the measured one (167 crystals), and the shear modulus 4%, mostly too high (57)."}, "notes": ["The constants are the independent ones, in Voigt's notation, with x along a and y in the plane of a and b.", "The first three moduli are a polycrystal's, as Hill's means of Reuss's and Voigt's bounds, and they give the sound speeds and the Debye temperature. The hydrostatic bulk modulus is a single crystal's, in the limit of zero pressure. The minimum conductivity is Cahill's estimate of what vibrations alone would carry in the same solid fully disordered, at high temperature, and isn't the crystal's.", "An elastically stable crystal can still have unstable vibrations.", "The values leave out spin–orbit coupling.", "The remaining notes are on the crystal's structure and ground state.", "The gap in r²SCAN is typically 20 to 30% too narrow, by our tests."], "caution": "The crystal's structure or ground state is in some doubt; see the notes after the results.", "values": {"bulk_modulus_GPa": 83.8, "shear_modulus_GPa": 32.3, "young_modulus_GPa": 85.9, "poisson_ratio": 0.33, "elastically_stable": true, "elastic_constants_GPa": {"C11": 170, "C12": 96.1, "C13": 43.3, "C33": 100, "C44": 23.4}, "density_g_per_cm3": 6.85, "hydrostatic_bulk_modulus_GPa": 78.1, "bulk_modulus_bounds_GPa": [78.1, 89.6], "shear_modulus_bounds_GPa": [30.7, 34.0], "universal_anisotropy_index": 0.68, "bulk_over_shear_modulus": 2.59, "young_moduli_along_x_y_z_GPa": [112, 112, 86.1], "linear_compressibilities_along_x_y_z_per_TPa": [2.48, 2.48, 7.84], "longitudinal_sound_speed_km_per_s": 4.3, "transverse_sound_speed_km_per_s": 2.17, "mean_sound_speed_km_per_s": 2.44, "debye_temperature_K": 287, "minimum_lattice_thermal_conductivity_W_per_m_K": 0.75}, "structure": {"cell": {"a": 5.547, "c": 10.947}, "sites": [["Sr", "2a", 0, 0, 0.25], ["Bi", "4d", "1/3", "2/3", 0], ["O", "12k", 0.3694, 0, 0.1068]], "relaxed_in": "r²SCAN", "starting_structure": "a guess, made by putting other elements into another crystal's structure, and relaxing or resizing it with learned potentials"}, "ground_state": {"method": "r²SCAN", "program": "dft", "energy_above_hull_meV_per_atom": 31, "magnetic_order": "none"}, "notes_on_the_results": {"notes": ["The remaining notes are on the crystal's structure and ground state.", "Another structure of this formula, a measured one (COD 1544910) in space group P-31m, lies 10 meV per atom below the crystal."]}, "run_times": {"this_property": ["r²SCAN relaxation in a fixed cell for the elastic constants, 5 runs (18 atoms, 81 k-points): from 7 s (1 step) to 17 s (4 steps) on 16 vCPUs (AMD EPYC), summing to 55 s."]}}